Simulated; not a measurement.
{"material": "amorphous CaGeO₃ on 4H-SiC", "family": "amorphous insulators on GaN and silicon carbide", "design": {"channel": "4H-SiC", "host": "Ca", "guest": "Ge", "share": 0.5, "nitrogen": 0}, "what": "one periodic stack of amorphous CaGeO₃ and 4H-SiC(0001), with two interfaces", "formula": "Ca21C120Ge21H24O75Si120", "method": "Quenched from the melt with the learned potential PET-MAD, and partly relaxed in r²SCAN with the channel's inner planes held. The barriers use this stack's line-up, HSE06 edges for the channel, and dielectric-dependent PBE0 edges for the vibrating glass. The channel is two mirrored halves, whose backs are capped with hydrogen and face each other across a gap.", "check_against_measurements": {"summary": "Barriers for holes were compared with 18 photoemission values from three groups, mostly of simple oxides on GaN. A change of insulator within one group's values was 0.63 eV off, against 1.03 eV for predicting no change, but among the metal oxides alone it was hardly better than predicting no change. Barriers for electrons failed the same check (1.6 eV off, no better than no change), and oxynitrides, the interface's own dipole and the other properties are unchecked.", "properties": {"barrier for holes": {"bar": "missed, with an error in a change of 0.63 eV, where 0.5 was allowed and predicting no change gives 1.03", "least_change_taken_as_resolved": "0.65 eV"}}, "failed": {"barrier for electrons": "an error in a change of 1.63 eV, against a bar of 0.50 and 1.60 for predicting no change"}}, "known_limit": "Against 12 measured cases on GaN and SiC, ten of this method's conduction edges were within about 0.8 eV, as often high as low. MgO's was about 3 eV too low, and that of an oxide of Al and Ti 1.5 eV too high. So a change in the barrier for electrons between insulators was no better than predicting none.", "caveats": ["By our own rule, a cell is partly crystallised if its cations' strongest Bragg peak is over half a perfect crystal's. Glassy ones have 0.15 to 0.4 of it, and some lie between.", "The hybrid's gaps of these glasses can miss those of real films by about 2 eV either way. Silica's is 9.9 eV against a measured 8.9 (Afanas'ev and Stesmans, 2000), and MgO's barriers on GaN are 2.3 eV for holes and 0.1 for electrons, against a measured 1.2 and 2.8 (Supardan and colleagues, 2019)."], "quench_ps": 13.8, "partly_crystallised": false, "strongest_bragg_peak_of_the_cations": 0.186, "barriers_ev": {"electrons": 0.149, "holes": 2.773}, "r2scan_gap_at_one_k_point_ev": 1.481, "largest_force_left_ev_angstrom": 0.108, "structure_from_learned_potential": {"lattice_angstrom": [[9.228, 5.328, 0.0], [-9.228, 5.328, 0.0], [0.0, 0.0, 46.908]], "sites_fractional": [["Si", 0.0067, 0.5061, 0.5848], ["Si", 0.1727, 0.8328, 0.5845], ["Si", 0.0032, 0.0019, 0.5836], ["Si", 0.1652, 0.3312, 0.5833], ["Si", 0.3363, 0.6693, 0.5825], ["Si", 0.3358, 0.1661, 0.5834], ["Si", 0.4968, 0.5011, 0.5846], ["Si", 0.6669, 0.8375, 0.5856], ["Si", 0.5033, 0.0019, 0.5834], ["Si", 0.6737, 0.3368, 0.586], ["Si", 0.8364, 0.6719, 0.5871], ["Si", 0.8305, 0.1615, 0.5847], ["C", 0.1695, 0.6676, 0.5698], ["C", 0.3359, 0.0007, 0.5706], ["C", 0.1694, 0.1676, 0.5699], ["C", 0.3319, 0.4993, 0.5704], ["C", 0.5025, 0.8351, 0.5701], ["C", 0.5035, 0.3356, 0.5721], ["C", 0.6669, 0.6686, 0.5725], ["C", 0.8353, 0.9992, 0.5707], ["C", 0.6693, 0.1691, 0.5706], ["C", 0.8386, 0.5055, 0.5721], ["C", 0.004, 0.8347, 0.5719], ["C", 0.9983, 0.3332, 0.572], ["Si", 0.1666, 0.6667, 0.5302], ["Si", 0.3336, 1.0, 0.5304], ["Si", 0.167, 0.1666, 0.5301], ["Si", 0.3332, 0.4997, 0.5303], ["Si", 0.5008, 0.8337, 0.5303], ["Si", 0.501, 0.3339, 0.5311], ["Si", 0.6669, 0.6672, 0.5315], ["Si", 0.8333, 0.9995, 0.5307], ["Si", 0.6673, 0.1674, 0.5307], ["Si", 0.8343, 0.5013, 0.5314], ["Si", 0.0003, 0.833, 0.5312], ["Si", 0.9991, 0.3332, 0.531], ["C", 0.1667, 0.5, 0.5172], ["C", 0.3333, 0.8333, 0.5172], ["C", 0.1667, 1.0, 0.5172], ["C", 0.3333, 0.3333, 0.5172], ["C", 0.5, 0.6667, 0.5172], ["C", 0.5, 0.1667, 0.5172], ["C", 0.6667, 0.5, 0.5172], ["C", 0.8333, 0.8333, 0.5172], ["C", 0.6667, 1.0, 0.5172], ["C", 0.8333, 0.3333, 0.5172], ["C", 0.0, 0.6667, 0.5172], ["C", 0.0, 0.1667, 0.5172], ["Si", 0.1667, 0.5, 0.4769], ["Si", 0.3333, 0.8333, 0.4769], ["Si", 0.1667, 1.0, 0.4769], ["Si", 0.3333, 0.3333, 0.4769], ["Si", 0.5, 0.6667, 0.4769], ["Si", 0.5, 0.1667, 0.4769], ["Si", 0.6667, 0.5, 0.4769], ["Si", 0.8333, 0.8333, 0.4769], ["Si", 0.6667, 1.0, 0.4769], ["Si", 0.8333, 0.3333, 0.4769], ["Si", 0.0, 0.6667, 0.4769], ["Si", 0.0, 0.1667, 0.4769], ["C", 0.1667, 0.6667, 0.4634], ["C", 0.3333, 0.0, 0.4634], ["C", 0.1667, 0.1667, 0.4634], ["C", 0.3333, 0.5, 0.4634], ["C", 0.5, 0.8333, 0.4634], ["C", 0.5, 0.3333, 0.4634], ["C", 0.6667, 0.6667, 0.4634], ["C", 0.8333, 0.0, 0.4634], ["C", 0.6667, 0.1667, 0.4634], ["C", 0.8333, 0.5, 0.4634], ["C", 0.0, 0.8333, 0.4634], ["C", 0.0, 0.3333, 0.4634], ["Si", 0.1667, 0.6667, 0.4232], ["Si", 0.3333, 0.0, 0.4232], ["Si", 0.1667, 0.1667, 0.4232], ["Si", 0.3333, 0.5, 0.4232], ["Si", 0.5, 0.8333, 0.4232], ["Si", 0.5, 0.3333, 0.4232], ["Si", 0.6667, 0.6667, 0.4232], ["Si", 0.8333, 0.0, 0.4232], ["Si", 0.6667, 0.1667, 0.4232], ["Si", 0.8333, 0.5, 0.4232], ["Si", 0.0, 0.8333, 0.4232], ["Si", 0.0, 0.3333, 0.4232], ["C", 1.0, 0.5, 0.4099], ["C", 0.1667, 0.8333, 0.4099], ["C", 0.0, 0.0, 0.4099], ["C", 0.1667, 0.3333, 0.4099], ["C", 0.3333, 0.6667, 0.4099], ["C", 0.3333, 0.1667, 0.4099], ["C", 0.5, 0.5, 0.4099], ["C", 0.6667, 0.8333, 0.4099], ["C", 0.5, 1.0, 0.4099], ["C", 0.6667, 0.3333, 0.4099], ["C", 0.8333, 0.6667, 0.4099], ["C", 0.8333, 0.1667, 0.4099], ["Si", 1.0, 0.5, 0.3695], ["Si", 0.1667, 0.8333, 0.3695], ["Si", 0.0, 0.0, 0.3695], ["Si", 0.1667, 0.3333, 0.3695], ["Si", 0.3333, 0.6667, 0.3695], ["Si", 0.3333, 0.1667, 0.3695], ["Si", 0.5, 0.5, 0.3695], ["Si", 0.6667, 0.8333, 0.3695], ["Si", 0.5, 1.0, 0.3695], ["Si", 0.6667, 0.3333, 0.3695], ["Si", 0.8333, 0.6667, 0.3695], ["Si", 0.8333, 0.1667, 0.3695], ["C", 0.1667, 0.6667, 0.3561], ["C", 0.3333, 0.0, 0.3561], ["C", 0.1667, 0.1667, 0.3561], ["C", 0.3333, 0.5, 0.3561], ["C", 0.5, 0.8333, 0.3561], ["C", 0.5, 0.3333, 0.3561], ["C", 0.6667, 0.6667, 0.3561], ["C", 0.8333, 0.0, 0.3561], ["C", 0.6667, 0.1667, 0.3561], ["C", 0.8333, 0.5, 0.3561], ["C", 0.0, 0.8333, 0.3561], ["C", 0.0, 0.3333, 0.3561], ["H", 0.1667, 0.6667, 0.3332], ["H", 0.3333, 0.0, 0.3332], ["H", 0.1667, 0.1667, 0.3332], ["H", 0.3333, 0.5, 0.3332], ["H", 0.5, 0.8333, 0.3332], ["H", 0.5, 0.3333, 0.3332], ["H", 0.6667, 0.6667, 0.3332], ["H", 0.8333, 0.0, 0.3332], ["H", 0.6667, 0.1667, 0.3332], ["H", 0.8333, 0.5, 0.3332], ["H", 0.0, 0.8333, 0.3332], ["H", 0.0, 0.3333, 0.3332], ["Si", 0.9975, 0.503, 0.9982], ["Si", 0.1644, 0.8389, 0.9972], ["Si", 0.9993, 0.9999, 0.0083], ["Si", 0.1692, 0.3374, 0.9996], ["Si", 0.3303, 0.6678, 0.9979], ["Si", 0.3356, 0.1713, 0.9981], ["Si", 0.4977, 0.5026, 0.0001], ["Si", 0.6677, 0.8327, 0.9997], ["Si", 0.5009, 0.0007, 0.0012], ["Si", 0.6649, 0.3278, 0.0003], ["Si", 0.8275, 0.6626, 0.9991], ["Si", 0.8313, 0.1667, 0.0004], ["C", 0.1648, 0.6709, 0.012], ["C", 0.3325, 0.0037, 0.0124], ["C", 0.1682, 0.1683, 0.0129], ["C", 0.332, 0.5023, 0.0137], ["C", 0.4995, 0.8321, 0.013], ["C", 0.4993, 0.3343, 0.0128], ["C", 0.6648, 0.6661, 0.0136], ["C", 0.8331, 0.0014, 0.0143], ["C", 0.6671, 0.1659, 0.0149], ["C", 0.8299, 0.4982, 0.0131], ["C", 0.996, 0.831, 0.0135], ["C", 0.0003, 0.3348, 0.0123], ["Si", 0.1668, 0.6678, 0.0525], ["Si", 0.3333, 0.0007, 0.053], ["Si", 0.1682, 0.1679, 0.0542], ["Si", 0.3331, 0.5013, 0.0535], ["Si", 0.4992, 0.8322, 0.0532], ["Si", 0.5001, 0.3333, 0.0533], ["Si", 0.6657, 0.6659, 0.0535], ["Si", 0.8324, 0.0001, 0.0547], ["Si", 0.6669, 0.167, 0.0542], ["Si", 0.8326, 0.4995, 0.0532], ["Si", 0.9993, 0.8316, 0.0542], ["Si", 0.0004, 0.3346, 0.053], ["C", 0.1667, 0.5, 0.067], ["C", 0.3333, 0.8333, 0.067], ["C", 0.1667, 1.0, 0.067], ["C", 0.3333, 0.3333, 0.067], ["C", 0.5, 0.6667, 0.067], ["C", 0.5, 0.1667, 0.067], ["C", 0.6667, 0.5, 0.067], ["C", 0.8333, 0.8333, 0.067], ["C", 0.6667, 1.0, 0.067], ["C", 0.8333, 0.3333, 0.067], ["C", 0.0, 0.6667, 0.067], ["C", 0.0, 0.1667, 0.067], ["Si", 0.1667, 0.5, 0.1074], ["Si", 0.3333, 0.8333, 0.1074], ["Si", 0.1667, 1.0, 0.1074], ["Si", 0.3333, 0.3333, 0.1074], ["Si", 0.5, 0.6667, 0.1074], ["Si", 0.5, 0.1667, 0.1074], ["Si", 0.6667, 0.5, 0.1074], ["Si", 0.8333, 0.8333, 0.1074], ["Si", 0.6667, 1.0, 0.1074], ["Si", 0.8333, 0.3333, 0.1074], ["Si", 0.0, 0.6667, 0.1074], ["Si", 0.0, 0.1667, 0.1074], ["C", 0.1667, 0.6667, 0.1208], ["C", 0.3333, 0.0, 0.1208], ["C", 0.1667, 0.1667, 0.1208], ["C", 0.3333, 0.5, 0.1208], ["C", 0.5, 0.8333, 0.1208], ["C", 0.5, 0.3333, 0.1208], ["C", 0.6667, 0.6667, 0.1208], ["C", 0.8333, 0.0, 0.1208], ["C", 0.6667, 0.1667, 0.1208], ["C", 0.8333, 0.5, 0.1208], ["C", 0.0, 0.8333, 0.1208], ["C", 0.0, 0.3333, 0.1208], ["Si", 0.1667, 0.6667, 0.161], ["Si", 0.3333, 0.0, 0.161], ["Si", 0.1667, 0.1667, 0.161], ["Si", 0.3333, 0.5, 0.161], ["Si", 0.5, 0.8333, 0.161], ["Si", 0.5, 0.3333, 0.161], ["Si", 0.6667, 0.6667, 0.161], ["Si", 0.8333, 0.0, 0.161], ["Si", 0.6667, 0.1667, 0.161], ["Si", 0.8333, 0.5, 0.161], ["Si", 0.0, 0.8333, 0.161], ["Si", 0.0, 0.3333, 0.161], ["C", 1.0, 0.5, 0.1743], ["C", 0.1667, 0.8333, 0.1743], ["C", 0.0, 0.0, 0.1743], ["C", 0.1667, 0.3333, 0.1743], ["C", 0.3333, 0.6667, 0.1743], ["C", 0.3333, 0.1667, 0.1743], ["C", 0.5, 0.5, 0.1743], ["C", 0.6667, 0.8333, 0.1743], ["C", 0.5, 1.0, 0.1743], ["C", 0.6667, 0.3333, 0.1743], ["C", 0.8333, 0.6667, 0.1743], ["C", 0.8333, 0.1667, 0.1743], ["Si", 1.0, 0.5, 0.2147], ["Si", 0.1667, 0.8333, 0.2147], ["Si", 0.0, 0.0, 0.2147], ["Si", 0.1667, 0.3333, 0.2147], ["Si", 0.3333, 0.6667, 0.2147], ["Si", 0.3333, 0.1667, 0.2147], ["Si", 0.5, 0.5, 0.2147], ["Si", 0.6667, 0.8333, 0.2147], ["Si", 0.5, 1.0, 0.2147], ["Si", 0.6667, 0.3333, 0.2147], ["Si", 0.8333, 0.6667, 0.2147], ["Si", 0.8333, 0.1667, 0.2147], ["C", 0.1667, 0.6667, 0.2281], ["C", 0.3333, 0.0, 0.2281], ["C", 0.1667, 0.1667, 0.2281], ["C", 0.3333, 0.5, 0.2281], ["C", 0.5, 0.8333, 0.2281], ["C", 0.5, 0.3333, 0.2281], ["C", 0.6667, 0.6667, 0.2281], ["C", 0.8333, 0.0, 0.2281], ["C", 0.6667, 0.1667, 0.2281], ["C", 0.8333, 0.5, 0.2281], ["C", 0.0, 0.8333, 0.2281], ["C", 0.0, 0.3333, 0.2281], ["H", 0.1667, 0.6667, 0.251], ["H", 0.3333, 0.0, 0.251], ["H", 0.1667, 0.1667, 0.251], ["H", 0.3333, 0.5, 0.251], ["H", 0.5, 0.8333, 0.251], ["H", 0.5, 0.3333, 0.251], ["H", 0.6667, 0.6667, 0.251], ["H", 0.8333, 0.0, 0.251], ["H", 0.6667, 0.1667, 0.251], ["H", 0.8333, 0.5, 0.251], ["H", 0.0, 0.8333, 0.251], ["H", 0.0, 0.3333, 0.251], ["Ge", 0.2732, 0.618, 0.82], ["O", 0.5079, 0.003, 0.6179], ["O", 0.2469, 0.5423, 0.6631], ["Ca", 0.4985, 0.5827, 0.8866], ["O", 0.5261, 0.3972, 0.9185], ["Ge", 0.686, 0.1678, 0.9444], ["O", 0.6903, 0.3477, 0.6201], ["O", 0.0623, 0.9627, 0.7716], ["Ca", 0.0447, 0.7794, 0.8667], ["O", 0.6389, 0.5592, 0.7986], ["O", 0.3036, 0.8692, 0.7394], ["O", 0.8277, 0.5218, 0.8317], ["Ca", 0.8739, 0.8548, 0.9396], ["O", 0.4189, 0.7341, 0.8901], ["Ca", 0.8643, 0.3273, 0.6485], ["O", 0.9895, 0.5006, 0.9641], ["Ca", 0.1257, 0.7899, 0.7762], ["O", 0.7036, 0.4529, 0.736], ["Ge", 0.767, 0.6459, 0.8241], ["O", 0.1451, 0.1651, 0.7219], ["Ge", 0.1934, 0.663, 0.6392], ["O", 0.7919, 0.9285, 0.8], ["O", 0.8096, 0.2891, 0.9189], ["O", 0.3359, 0.6672, 0.6174], ["O", 0.1912, 0.8208, 0.6189], ["O", 0.328, 0.665, 0.9634], ["O", 0.3054, 0.3082, 0.7709], ["Ca", 0.4023, 0.3839, 0.814], ["O", 0.4142, 0.3762, 0.8617], ["O", 0.4807, 0.4974, 0.6197], ["O", 0.632, 0.0565, 0.8128], ["O", 0.6592, 0.1387, 0.6643], ["O", 0.1592, 0.3138, 0.6184], ["Ge", 0.474, 0.2934, 0.8862], ["Ca", 0.2561, 0.6684, 0.7068], ["Ca", 0.693, 0.127, 0.8793], ["O", 0.7209, 0.7043, 0.8559], ["O", 0.5328, 0.8528, 0.7684], ["O", 0.4903, 0.5017, 0.9652], ["Ca", 0.905, 0.201, 0.8211], ["O", 0.6118, 0.0148, 0.7187], ["Ge", 0.5915, 0.8794, 0.6936], ["O", 0.9486, 0.7956, 0.8182], ["O", 0.7506, 0.9441, 0.6734], ["O", 0.5527, 0.5943, 0.6706], ["Ca", 0.5962, 0.5953, 0.7177], ["Ge", 0.4631, 0.0588, 0.8203], ["O", 0.5639, 0.0427, 0.9182], ["Ca", 0.1614, 0.194, 0.8735], ["Ge", 0.0465, 0.4754, 0.7635], ["Ge", 0.3927, 0.52, 0.6513], ["O", 0.8959, 0.5744, 0.8898], ["O", 0.1538, 0.4425, 0.7392], ["Ca", 0.6831, 0.3552, 0.7815], ["Ca", 0.8022, 0.4882, 0.9344], ["O", 0.8374, 0.6851, 0.6216], ["O", 0.9015, 0.3396, 0.7805], ["Ca", 0.3526, 0.9898, 0.6553], ["Ge", 0.3401, 0.8185, 0.8727], ["O", 0.1735, 0.6098, 0.7878], ["Ca", 0.297, 0.0956, 0.7539], ["Ge", 0.4886, 0.9631, 0.7478], ["O", 0.3369, 0.1933, 0.9624], ["Ge", 0.2382, 0.3354, 0.74], ["Ge", 0.1787, 0.1725, 0.6348], ["Ca", 0.1436, 0.4857, 0.9353], ["O", 0.8363, 0.4326, 0.6874], ["O", 0.2165, 0.707, 0.8447], ["Ge", 0.8582, 0.5534, 0.7145], ["O", 0.2305, 0.4459, 0.828], ["O", 0.2748, 0.3861, 0.9138], ["O", 0.8285, 0.6648, 0.9649], ["O", 0.661, 0.3038, 0.9654], ["O", 0.3201, 0.152, 0.6188], ["O", 0.8881, 0.3242, 0.8569], ["Ca", 0.8977, 0.8601, 0.6583], ["O", 0.5346, 0.142, 0.7564], ["O", 0.0659, 0.111, 0.8255], ["O", 0.138, 0.0723, 0.6676], ["O", 0.4933, 0.7306, 0.7154], ["O", 0.6971, 0.7989, 0.907], ["O", 0.8405, 0.692, 0.699], ["O", 0.6646, 0.8556, 0.6202], ["O", 0.0115, 0.5921, 0.74], ["O", 0.3906, 0.1499, 0.6977], ["O", 0.6355, 0.3077, 0.8731], ["O", 0.3701, 0.4001, 0.7131], ["Ge", 0.3613, 0.3576, 0.9434], ["O", 0.4801, 0.8638, 0.6644], ["Ca", 0.3268, 0.9998, 0.932], ["Ge", 0.8214, 0.4367, 0.8649], ["O", 0.815, 0.1469, 0.9659], ["O", 0.3175, 0.9447, 0.7997], ["O", 0.5116, 0.0107, 0.9668], ["O", 0.9808, 0.9332, 0.8885], ["O", 0.0318, 0.5209, 0.6205], ["Ge", 0.8029, 0.8756, 0.8764], ["Ca", 0.521, 0.8239, 0.9359], ["Ca", 0.6291, 0.2274, 0.7063], ["O", 0.1541, 0.8652, 0.9639], ["O", 0.5061, 0.2359, 0.8158], ["O", 0.2226, 0.8287, 0.8966], ["O", 0.798, 0.0143, 0.8592], ["O", 0.1887, 0.3382, 0.9652], ["O", 0.4532, 0.9912, 0.8563], ["Ca", 0.6816, 0.5069, 0.6487], ["O", 0.1733, 0.7405, 0.6703], ["O", 0.3182, 0.1327, 0.8937], ["Ge", 0.6471, 0.9963, 0.6413], ["O", 0.8162, 0.1422, 0.6195], ["Ge", 0.6084, 0.8856, 0.802], ["Ge", 0.2732, 0.2161, 0.6923], ["Ge", 0.9785, 0.9649, 0.8026], ["O", 0.0179, 0.0176, 0.6188], ["O", 0.6915, 0.8433, 0.966], ["O", 0.3121, 0.3237, 0.66], ["O", 0.4715, 0.7336, 0.8211]]}, "structure_after_r2scan": {"lattice_angstrom": [[9.228, 5.328, 0.0], [-9.228, 5.328, 0.0], [0.0, 0.0, 46.908]], "sites_fractional": [["Si", 0.0037, 0.5045, 0.5844], ["Si", 0.1701, 0.8314, 0.584], ["Si", 0.0011, 0.0006, 0.584], ["Si", 0.1626, 0.329, 0.5832], ["Si", 0.335, 0.6682, 0.5824], ["Si", 0.3341, 0.1658, 0.583], ["Si", 0.493, 0.498, 0.5843], ["Si", 0.6683, 0.8382, 0.5854], ["Si", 0.5025, 0.0036, 0.5829], ["Si", 0.6707, 0.3342, 0.5859], ["Si", 0.8337, 0.6693, 0.5871], ["Si", 0.8305, 0.1638, 0.5829], ["C", 0.1681, 0.6666, 0.5698], ["C", 0.3342, 0.0001, 0.5706], ["C", 0.1672, 0.166, 0.57], ["C", 0.3294, 0.4982, 0.5704], ["C", 0.5019, 0.8353, 0.5706], ["C", 0.5014, 0.3343, 0.5716], ["C", 0.6647, 0.6673, 0.5729], ["C", 0.8352, 0.9993, 0.5704], ["C", 0.6674, 0.1685, 0.5699], ["C", 0.8361, 0.5037, 0.5721], ["C", 0.0015, 0.8334, 0.5721], ["C", 0.9985, 0.3341, 0.5713], ["Si", 0.1664, 0.6665, 0.5301], ["Si", 0.3335, 1.0, 0.5304], ["Si", 0.1666, 0.1664, 0.5302], ["Si", 0.3324, 0.4994, 0.5303], ["Si", 0.5008, 0.8338, 0.5305], ["Si", 0.5008, 0.3336, 0.531], ["Si", 0.6665, 0.6669, 0.5315], ["Si", 0.8334, 0.9992, 0.5305], ["Si", 0.6667, 0.1674, 0.5303], ["Si", 0.8339, 0.5009, 0.5314], ["Si", 0.9999, 0.8329, 0.5312], ["Si", 0.9994, 0.3337, 0.5306], ["C", 0.1667, 0.5, 0.5172], ["C", 0.3333, 0.8333, 0.5172], ["C", 0.1667, 1.0, 0.5172], ["C", 0.3333, 0.3333, 0.5172], ["C", 0.5, 0.6667, 0.5172], ["C", 0.5, 0.1667, 0.5172], ["C", 0.6667, 0.5, 0.5172], ["C", 0.8333, 0.8333, 0.5172], ["C", 0.6667, 1.0, 0.5172], ["C", 0.8333, 0.3333, 0.5172], ["C", 0.0, 0.6667, 0.5172], ["C", 0.0, 0.1667, 0.5172], ["Si", 0.1667, 0.5, 0.4769], ["Si", 0.3333, 0.8333, 0.4769], ["Si", 0.1667, 1.0, 0.4769], ["Si", 0.3333, 0.3333, 0.4769], ["Si", 0.5, 0.6667, 0.4769], ["Si", 0.5, 0.1667, 0.4769], ["Si", 0.6667, 0.5, 0.4769], ["Si", 0.8333, 0.8333, 0.4769], ["Si", 0.6667, 1.0, 0.4769], ["Si", 0.8333, 0.3333, 0.4769], ["Si", 0.0, 0.6667, 0.4769], ["Si", 0.0, 0.1667, 0.4769], ["C", 0.1667, 0.6667, 0.4634], ["C", 0.3333, 0.0, 0.4634], ["C", 0.1667, 0.1667, 0.4634], ["C", 0.3333, 0.5, 0.4634], ["C", 0.5, 0.8333, 0.4634], ["C", 0.5, 0.3333, 0.4634], ["C", 0.6667, 0.6667, 0.4634], ["C", 0.8333, 0.0, 0.4634], ["C", 0.6667, 0.1667, 0.4634], ["C", 0.8333, 0.5, 0.4634], ["C", 0.0, 0.8333, 0.4634], ["C", 0.0, 0.3333, 0.4634], ["Si", 0.1667, 0.6667, 0.4232], ["Si", 0.3333, 0.0, 0.4232], ["Si", 0.1667, 0.1667, 0.4232], ["Si", 0.3333, 0.5, 0.4232], ["Si", 0.5, 0.8333, 0.4232], ["Si", 0.5, 0.3333, 0.4232], ["Si", 0.6667, 0.6667, 0.4232], ["Si", 0.8333, 0.0, 0.4232], ["Si", 0.6667, 0.1667, 0.4232], ["Si", 0.8333, 0.5, 0.4232], ["Si", 0.0, 0.8333, 0.4232], ["Si", 0.0, 0.3333, 0.4232], ["C", 1.0, 0.5, 0.4099], ["C", 0.1667, 0.8333, 0.4099], ["C", 0.0, 0.0, 0.4099], ["C", 0.1667, 0.3333, 0.4099], ["C", 0.3333, 0.6667, 0.4099], ["C", 0.3333, 0.1667, 0.4099], ["C", 0.5, 0.5, 0.4099], ["C", 0.6667, 0.8333, 0.4099], ["C", 0.5, 1.0, 0.4099], ["C", 0.6667, 0.3333, 0.4099], ["C", 0.8333, 0.6667, 0.4099], ["C", 0.8333, 0.1667, 0.4099], ["Si", 1.0, 0.5, 0.3695], ["Si", 0.1667, 0.8333, 0.3695], ["Si", 0.0, 0.0, 0.3695], ["Si", 0.1667, 0.3333, 0.3695], ["Si", 0.3333, 0.6667, 0.3695], ["Si", 0.3333, 0.1667, 0.3695], ["Si", 0.5, 0.5, 0.3695], ["Si", 0.6667, 0.8333, 0.3695], ["Si", 0.5, 1.0, 0.3695], ["Si", 0.6667, 0.3333, 0.3695], ["Si", 0.8333, 0.6667, 0.3695], ["Si", 0.8333, 0.1667, 0.3695], ["C", 0.1667, 0.6667, 0.3561], ["C", 0.3333, 0.0, 0.3561], ["C", 0.1667, 0.1667, 0.3561], ["C", 0.3333, 0.5, 0.3561], ["C", 0.5, 0.8333, 0.3561], ["C", 0.5, 0.3333, 0.3561], ["C", 0.6667, 0.6667, 0.3561], ["C", 0.8333, 0.0, 0.3561], ["C", 0.6667, 0.1667, 0.3561], ["C", 0.8333, 0.5, 0.3561], ["C", 0.0, 0.8333, 0.3561], ["C", 0.0, 0.3333, 0.3561], ["H", 0.1667, 0.6667, 0.3332], ["H", 0.3333, 0.0, 0.3332], ["H", 0.1667, 0.1667, 0.3332], ["H", 0.3333, 0.5, 0.3332], ["H", 0.5, 0.8333, 0.3332], ["H", 0.5, 0.3333, 0.3332], ["H", 0.6667, 0.6667, 0.3332], ["H", 0.8333, 0.0, 0.3332], ["H", 0.6667, 0.1667, 0.3332], ["H", 0.8333, 0.5, 0.3332], ["H", 0.0, 0.8333, 0.3332], ["H", 0.0, 0.3333, 0.3332], ["Si", 0.9975, 0.5001, 0.9981], ["Si", 0.1625, 0.8362, 0.9975], ["Si", 0.9993, 0.9989, 0.0087], ["Si", 0.168, 0.3345, 0.9997], ["Si", 0.3303, 0.6661, 0.998], ["Si", 0.3345, 0.168, 0.9986], ["Si", 0.4973, 0.5004, 1.0], ["Si", 0.6689, 0.8316, 0.9998], ["Si", 0.5004, 0.999, 0.0014], ["Si", 0.6638, 0.3256, 0.0003], ["Si", 0.8269, 0.6602, 0.9993], ["Si", 0.8305, 0.1652, 0.0003], ["C", 0.1645, 0.6688, 0.0118], ["C", 0.3317, 0.0008, 0.0124], ["C", 0.1681, 0.1667, 0.0132], ["C", 0.3317, 0.5005, 0.0135], ["C", 0.4997, 0.8308, 0.0128], ["C", 0.4989, 0.3327, 0.0127], ["C", 0.6642, 0.6641, 0.0135], ["C", 0.8331, 0.0006, 0.0143], ["C", 0.6662, 0.1642, 0.0149], ["C", 0.83, 0.4961, 0.0129], ["C", 0.9951, 0.8294, 0.0136], ["C", 0.9997, 0.3326, 0.0123], ["Si", 0.1667, 0.6673, 0.0525], ["Si", 0.3332, 0.0002, 0.053], ["Si", 0.1679, 0.1675, 0.0544], ["Si", 0.3329, 0.501, 0.0533], ["Si", 0.4993, 0.8318, 0.0532], ["Si", 0.5001, 0.333, 0.0532], ["Si", 0.6654, 0.6654, 0.0534], ["Si", 0.8325, 0.0001, 0.0548], ["Si", 0.6669, 0.1668, 0.0542], ["Si", 0.8324, 0.499, 0.0531], ["Si", 0.999, 0.8315, 0.0543], ["Si", 0.0001, 0.3341, 0.053], ["C", 0.1667, 0.5, 0.067], ["C", 0.3333, 0.8333, 0.067], ["C", 0.1667, 1.0, 0.067], ["C", 0.3333, 0.3333, 0.067], ["C", 0.5, 0.6667, 0.067], ["C", 0.5, 0.1667, 0.067], ["C", 0.6667, 0.5, 0.067], ["C", 0.8333, 0.8333, 0.067], ["C", 0.6667, 1.0, 0.067], ["C", 0.8333, 0.3333, 0.067], ["C", 0.0, 0.6667, 0.067], ["C", 0.0, 0.1667, 0.067], ["Si", 0.1667, 0.5, 0.1074], ["Si", 0.3333, 0.8333, 0.1074], ["Si", 0.1667, 1.0, 0.1074], ["Si", 0.3333, 0.3333, 0.1074], ["Si", 0.5, 0.6667, 0.1074], ["Si", 0.5, 0.1667, 0.1074], ["Si", 0.6667, 0.5, 0.1074], ["Si", 0.8333, 0.8333, 0.1074], ["Si", 0.6667, 1.0, 0.1074], ["Si", 0.8333, 0.3333, 0.1074], ["Si", 0.0, 0.6667, 0.1074], ["Si", 0.0, 0.1667, 0.1074], ["C", 0.1667, 0.6667, 0.1208], ["C", 0.3333, 0.0, 0.1208], ["C", 0.1667, 0.1667, 0.1208], ["C", 0.3333, 0.5, 0.1208], ["C", 0.5, 0.8333, 0.1208], ["C", 0.5, 0.3333, 0.1208], ["C", 0.6667, 0.6667, 0.1208], ["C", 0.8333, 0.0, 0.1208], ["C", 0.6667, 0.1667, 0.1208], ["C", 0.8333, 0.5, 0.1208], ["C", 0.0, 0.8333, 0.1208], ["C", 0.0, 0.3333, 0.1208], ["Si", 0.1667, 0.6667, 0.161], ["Si", 0.3333, 0.0, 0.161], ["Si", 0.1667, 0.1667, 0.161], ["Si", 0.3333, 0.5, 0.161], ["Si", 0.5, 0.8333, 0.161], ["Si", 0.5, 0.3333, 0.161], ["Si", 0.6667, 0.6667, 0.161], ["Si", 0.8333, 0.0, 0.161], ["Si", 0.6667, 0.1667, 0.161], ["Si", 0.8333, 0.5, 0.161], ["Si", 0.0, 0.8333, 0.161], ["Si", 0.0, 0.3333, 0.161], ["C", 1.0, 0.5, 0.1743], ["C", 0.1667, 0.8333, 0.1743], ["C", 0.0, 0.0, 0.1743], ["C", 0.1667, 0.3333, 0.1743], ["C", 0.3333, 0.6667, 0.1743], ["C", 0.3333, 0.1667, 0.1743], ["C", 0.5, 0.5, 0.1743], ["C", 0.6667, 0.8333, 0.1743], ["C", 0.5, 1.0, 0.1743], ["C", 0.6667, 0.3333, 0.1743], ["C", 0.8333, 0.6667, 0.1743], ["C", 0.8333, 0.1667, 0.1743], ["Si", 1.0, 0.5, 0.2147], ["Si", 0.1667, 0.8333, 0.2147], ["Si", 0.0, 0.0, 0.2147], ["Si", 0.1667, 0.3333, 0.2147], ["Si", 0.3333, 0.6667, 0.2147], ["Si", 0.3333, 0.1667, 0.2147], ["Si", 0.5, 0.5, 0.2147], ["Si", 0.6667, 0.8333, 0.2147], ["Si", 0.5, 1.0, 0.2147], ["Si", 0.6667, 0.3333, 0.2147], ["Si", 0.8333, 0.6667, 0.2147], ["Si", 0.8333, 0.1667, 0.2147], ["C", 0.1667, 0.6667, 0.2281], ["C", 0.3333, 0.0, 0.2281], ["C", 0.1667, 0.1667, 0.2281], ["C", 0.3333, 0.5, 0.2281], ["C", 0.5, 0.8333, 0.2281], ["C", 0.5, 0.3333, 0.2281], ["C", 0.6667, 0.6667, 0.2281], ["C", 0.8333, 0.0, 0.2281], ["C", 0.6667, 0.1667, 0.2281], ["C", 0.8333, 0.5, 0.2281], ["C", 0.0, 0.8333, 0.2281], ["C", 0.0, 0.3333, 0.2281], ["H", 0.1667, 0.6667, 0.251], ["H", 0.3333, 0.0, 0.251], ["H", 0.1667, 0.1667, 0.251], ["H", 0.3333, 0.5, 0.251], ["H", 0.5, 0.8333, 0.251], ["H", 0.5, 0.3333, 0.251], ["H", 0.6667, 0.6667, 0.251], ["H", 0.8333, 0.0, 0.251], ["H", 0.6667, 0.1667, 0.251], ["H", 0.8333, 0.5, 0.251], ["H", 0.0, 0.8333, 0.251], ["H", 0.0, 0.3333, 0.251], ["Ge", 0.275, 0.6068, 0.8201], ["O", 0.5106, 0.0122, 0.618], ["O", 0.2264, 0.5279, 0.6615], ["Ca", 0.4941, 0.5623, 0.8884], ["O", 0.5232, 0.3808, 0.9187], ["Ge", 0.6765, 0.1575, 0.9448], ["O", 0.6797, 0.3369, 0.62], ["O", 0.062, 0.9474, 0.7742], ["Ca", 0.0412, 0.7587, 0.8679], ["O", 0.6445, 0.5411, 0.7989], ["O", 0.2975, 0.8581, 0.7397], ["O", 0.8303, 0.5041, 0.8336], ["Ca", 0.8788, 0.8508, 0.9404], ["O", 0.4273, 0.7254, 0.8893], ["Ca", 0.9295, 0.321, 0.6511], ["O", 0.9903, 0.4949, 0.9639], ["Ca", 0.1248, 0.7722, 0.7746], ["O", 0.7138, 0.4313, 0.7353], ["Ge", 0.7653, 0.6238, 0.8258], ["O", 0.1812, 0.1509, 0.723], ["Ge", 0.1883, 0.6609, 0.6383], ["O", 0.7923, 0.9225, 0.7997], ["O", 0.7932, 0.2764, 0.9182], ["O", 0.3344, 0.666, 0.6177], ["O", 0.187, 0.8178, 0.6184], ["O", 0.3284, 0.6631, 0.9634], ["O", 0.3125, 0.3071, 0.7728], ["Ca", 0.4098, 0.3832, 0.8153], ["O", 0.4082, 0.3555, 0.8625], ["O", 0.4658, 0.4828, 0.6191], ["O", 0.6281, 0.0444, 0.8138], ["O", 0.7281, 0.1244, 0.6668], ["O", 0.1499, 0.3054, 0.6186], ["Ge", 0.4694, 0.2738, 0.8871], ["Ca", 0.2364, 0.6478, 0.7069], ["Ca", 0.6855, 0.1047, 0.8796], ["O", 0.7106, 0.6789, 0.857], ["O", 0.5373, 0.8452, 0.7679], ["O", 0.4893, 0.497, 0.9648], ["Ca", 0.9049, 0.1874, 0.8215], ["O", 0.6016, 0.9926, 0.7173], ["Ge", 0.5884, 0.8541, 0.6935], ["O", 0.9419, 0.78, 0.8207], ["O", 0.7479, 0.8515, 0.6909], ["O", 0.5356, 0.5815, 0.6689], ["Ca", 0.615, 0.6111, 0.7136], ["Ge", 0.457, 0.0409, 0.8209], ["O", 0.5573, 0.0259, 0.9182], ["Ca", 0.1583, 0.1754, 0.8737], ["Ge", 0.0543, 0.4566, 0.7637], ["Ge", 0.3761, 0.5089, 0.6501], ["O", 0.8914, 0.5558, 0.8907], ["O", 0.1546, 0.4162, 0.739], ["Ca", 0.6837, 0.3358, 0.7802], ["Ca", 0.8027, 0.4818, 0.9357], ["O", 0.8321, 0.6782, 0.6217], ["O", 0.9066, 0.3257, 0.7812], ["Ca", 0.3422, 0.9823, 0.6536], ["Ge", 0.3386, 0.8032, 0.8735], ["O", 0.1804, 0.5967, 0.7874], ["Ca", 0.3076, 0.093, 0.7655], ["Ge", 0.4831, 0.9466, 0.7465], ["O", 0.333, 0.1843, 0.9626], ["Ge", 0.2576, 0.326, 0.7398], ["Ge", 0.1759, 0.1644, 0.6355], ["Ca", 0.1488, 0.4855, 0.9359], ["O", 0.8872, 0.4014, 0.6927], ["O", 0.2172, 0.6933, 0.8451], ["Ge", 0.8678, 0.5226, 0.714], ["O", 0.2327, 0.4355, 0.8287], ["O", 0.2779, 0.3809, 0.9143], ["O", 0.8274, 0.6601, 0.965], ["O", 0.6572, 0.2987, 0.9655], ["O", 0.3186, 0.1525, 0.6184], ["O", 0.8835, 0.302, 0.8584], ["Ca", 0.9086, 0.842, 0.6608], ["O", 0.5348, 0.1264, 0.7557], ["O", 0.0625, 0.0955, 0.8269], ["O", 0.1546, 0.0587, 0.6677], ["O", 0.4623, 0.7064, 0.7138], ["O", 0.6959, 0.778, 0.9083], ["O", 0.8387, 0.6405, 0.6931], ["O", 0.6732, 0.8619, 0.6204], ["O", 0.0195, 0.5763, 0.7414], ["O", 0.4376, 0.1749, 0.6868], ["O", 0.6258, 0.2859, 0.8712], ["O", 0.3925, 0.3927, 0.7136], ["Ge", 0.3594, 0.3486, 0.9442], ["O", 0.5038, 0.8712, 0.6625], ["Ca", 0.3224, 0.9832, 0.9329], ["Ge", 0.8165, 0.414, 0.8669], ["O", 0.8125, 0.1451, 0.9657], ["O", 0.313, 0.9222, 0.8005], ["O", 0.5102, 0.008, 0.9669], ["O", 0.976, 0.9145, 0.8883], ["O", 0.028, 0.518, 0.6202], ["Ge", 0.7957, 0.8522, 0.8771], ["Ca", 0.5233, 0.812, 0.9361], ["Ca", 0.6515, 0.2111, 0.7045], ["O", 0.1474, 0.8597, 0.9642], ["O", 0.4857, 0.2111, 0.8122], ["O", 0.2195, 0.8057, 0.898], ["O", 0.7859, 0.9869, 0.8593], ["O", 0.1864, 0.3314, 0.9651], ["O", 0.4452, 0.978, 0.857], ["Ca", 0.668, 0.4944, 0.6472], ["O", 0.1815, 0.7446, 0.6697], ["O", 0.3124, 0.1136, 0.8946], ["Ge", 0.6524, 0.0041, 0.6381], ["O", 0.8179, 0.1493, 0.6174], ["Ge", 0.6078, 0.8755, 0.8018], ["Ge", 0.2985, 0.212, 0.6916], ["Ge", 0.9728, 0.9472, 0.8045], ["O", 0.0147, 0.0132, 0.6197], ["O", 0.6959, 0.8429, 0.9661], ["O", 0.2863, 0.3151, 0.6616], ["O", 0.4726, 0.7207, 0.8204]]}, "definitions": "The barrier for holes is the channel's valence edge less the insulator's, and that for electrons is the insulator's conduction edge less the channel's. By our own rule, the glass's valence edge passes over one filled level for every 20 anions, which in oxides usually puts it 0.2 to 0.7 eV under the highest, and with nitrogen can put it further. Its conduction edge passes over up to as many empty levels that are spread over fewer than ten atoms.", "run_times": ["r²SCAN and HSE06 on the channel's crystal (8 atoms): 8 s on 16 vCPUs (Intel Xeon).", "melt, quench and vibrations of the glass with PET-MAD, 6 runs (115 atoms): 1,063 to 2,208 s each on 4 vCPUs (AMD EPYC, Intel Xeon).", "r²SCAN relaxation of the glass in the DFT code, 6 runs (115 atoms): 209 to 1,863 s each on 16 vCPUs (Intel Xeon).", "levels of the glass in the DFT code, once with HSE06 and twice with dielectric-dependent PBE0, 6 runs (115 atoms): 537 to 1,108 s each on 16 vCPUs (Intel Xeon).", "melt and quench of the insulator on the channel with PET-MAD, 10 runs (285 atoms): 539 to 1,440 s each on 16 vCPUs (AMD EPYC, Intel Xeon).", "r²SCAN relaxation of the stack in the DFT code, 10 runs (381 atoms): 251 to 680 s each on 16 vCPUs (Intel Xeon)."]}